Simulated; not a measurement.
{"formula": "La2Sc2Bi2P", "space_group": "I4/mmm", "property": "optical response and colour of a metal", "method": {"name": "r²SCAN+rVV10", "program": "dft", "known_error": "In our tests on 21 metals, its reflectance near 633 nm missed the measured one by 4 percentage points in the median, but by 19 to 28 in copper, TiN and AuAl₂, and in an earlier test by 38 in VN."}, "notes": ["The spectrum is that of independent particles, without local fields or spin–orbit coupling. The free electrons' damping isn't calculated, but taken as 0.1 eV. The transitions between bands are smeared by 0.1 eV, and their lifetimes, which would smooth peaks and dips, are left out.", "A reflectance is a flat surface's at normal incidence, and the colour is that of its mirror reflection in daylight. They and ε are means over polarisations. The film is free-standing and has that mean ε, and the sunlight is AM1.5G. The sphere is far smaller than the wavelength, and a value for a range is a mean over photon energy. The dip is the lowest clear local minimum from 390 to 750 nm, and its place is only rough.", "r²SCAN+rVV10 misplaces the f levels of La, so the transitions from or to them are unreliable.", "The lowest plasmon is taken as the first energy at which ε₁ rises through zero with an ε₂ under 2, or under 5 if that zero is sharp. The strongest peak of energy loss can lie far higher. Over 8 eV ε₁ often grazes zero, so the plasmon can be many eV wide, and another zero could have counted. Its energy hasn't been tested against measurement."], "values": {"unscreened_plasma_energy_of_free_electrons_eV": 2.85, "least_unscreened_plasma_energy_over_polarisations_eV": 2.47, "polarisation_of_plasmon_and_onset": "across c", "lowest_plasmon_eV": 13.49, "interband_onset_eV": null, "reflectance_percent": {"450 nm": 36, "550 nm": 37, "633 nm": 36, "650 nm": 36}, "permittivity_at_633_nm": {"ε1": 6.7, "ε2": 9.8}, "dip_in_reflectance": {"wavelength_nm": 690, "reflectance_percent": 35}, "interband_ε2": {"0.5 eV": 36, "0.75 eV": 17, "1 eV": 13, "1.25 eV": 12, "1.5 eV": 10, "2 eV": 9.9, "3 eV": 12, "5 eV": 11}, "colour_CIELAB": {"L*": 67, "a*": -1, "b*": 1, "C*": 1}, "sunlight_absorbed_by_an_opaque_piece_percent": 57, "daylight_through_a_10_nm_film_percent": 38, "width_of_hyperbolic_range_eV": 0.0, "absorption_of_a_small_sphere_in_water_um2_per_um3": {"400 to 700 nm": 13, "700 to 1350 nm": 9.4}, "mean_interband_ε2_from_800_to_2500_nm": 16}, "structure": {"cell": {"a": 4.872, "c": 16.793}, "sites": [["La", "4e", 0, 0, 0.1695], ["Sc", "4c", 0, 0.5, 0], ["Bi", "4e", 0, 0, 0.3705], ["P", "2a", 0, 0, 0]], "relaxed_in": "r²SCAN+rVV10", "starting_structure": "a calculated one from the Alexandria database"}, "ground_state": {"method": "r²SCAN+rVV10", "program": "dft", "energy_above_hull_meV_per_atom": 98, "magnetic_order": "none"}, "notes_on_the_results": {"notes": ["The free electrons' plasma energy is 2.85 eV (3.0 across c and 2.5 along c). The plasmon is given for light polarised across c, where the crystal conducts best. That polarisation's ε₁ first rises through zero at 1.20 eV, but with an ε₂ of 14 that is too damped to count as a plasmon. The lowest zero that is sharp, or has little loss, is the plasmon at 13.49 eV.", "Up to 8 eV, the mean ε₂ of the transitions between bands has local peaks of 14 at 3.2 eV and 5.0 at 6.6 eV. For light polarised across c, the ε₂ of the transitions between bands is already over 1 at 0.3 eV, the lowest energy that is looked at, so no onset is given. A clear window, in which it stays under 1 just above the plasmon, is looked for only where the plasmon lies under 5 eV.", "The absorption of a small sphere of it in water has no strong, clear peak between 0.5 and 5 eV, but rises to 49 μm² per μm³ by 5 eV. The sphere's plasmon needs ε₁ near −3.5 and a small ε₂.", "From 3.98 eV to 4.24 eV, ε₁ is negative for one polarisation and positive for another, and that is the widest of several such stretches. But to count as hyperbolic it has to be larger in size than ε₂ in both, and no such range is 0.05 eV wide. Within that stretch it comes nearest at 4.05 eV, where ε is 1.2 + 12i across c and −1.6 + 15i along c."]}, "run_times": {"this_property": ["r²SCAN+rVV10 single point with independent-particle optics (7 atoms, 392 k-points, 196-point k-mesh for the optics, 132 bands, k·p interpolation between the k-points): 65 s on 4 vCPUs (AMD EPYC)."]}}